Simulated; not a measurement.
{"formula": "NbV3Cr4", "space_group": "P4/mmm", "property": "electric field gradients and quadrupole couplings", "method": {"name": "r²SCAN", "program": "dft", "known_error": "In our tests on 74 crystals, none a known magnet or with a U, 83 quadrupole couplings lay typically 10% from the measured ones, but small ones can be far off, and in four salts with nearly degenerate d orbitals Fe's Mössbauer splittings were mostly 1.6 to 3 times too large."}, "notes": ["The gradients are for atoms at rest. Vzz is the tensor's principal value of largest size. A coupling is the size of eQVzz/h, for the isotope's tabulated quadrupole moment Q (Stone, IAEA, INDC(NDS)-0833, 2021). A site's number counts its element's sites in the structure's order.", "The gradients are those of the magnetic state, whose order, uneven filling of the orbitals or slight distortion can give a site a gradient or an asymmetry that the structure's symmetry forbids. Where it makes a site's atoms differ, the largest is given. An NQR line leaves out the hyperfine field of that order, which would split it.", "The remaining notes are on the crystal's structure and ground state.", "r²SCAN puts the magnetic metals Cr, Fe and Co too low in energy beside many of their compounds, so one that has been made can seem unstable, most of all where that element is among its competing phases.", "r²SCAN can give a metal moments that are too large, or that the real one lacks, and can choose the wrong order."], "caution": "Some of these results are doubtful; see the notes after them.", "structure": {"cell": {"a": 4.232, "c": 6.023}, "sites": [["Nb", "1a", 0, 0, 0], ["V", "1b", 0, 0, 0.5], ["V", "1c", 0.5, 0.5, 0], ["V", "1d", 0.5, 0.5, 0.5], ["Cr", "4i", 0, 0.5, 0.2585]], "relaxed_in": "r²SCAN", "starting_structure": "a calculated one from the Alexandria database"}, "values": {"sites": {"Nb": {"Vzz_1e21_V_per_m2": -2.02, "asymmetry": 0.0, "Vzz_axis": "along c", "isotope": "93Nb", "quadrupole_coupling_size_MHz": 15.6, "highest_NQR_line_MHz": 2.61}, "V1": {"Vzz_1e21_V_per_m2": null}, "V2": {"Vzz_1e21_V_per_m2": -0.79, "asymmetry": 0.0, "isotope": "51V", "quadrupole_coupling_size_MHz": 0.991, "highest_NQR_line_MHz": 0.212}, "V3": {"Vzz_1e21_V_per_m2": 0.37, "asymmetry": 0.0, "isotope": "51V", "quadrupole_coupling_size_MHz": 0.46, "highest_NQR_line_MHz": 0.098}, "Cr": {"Vzz_1e21_V_per_m2": -0.7, "asymmetry": 0.31, "isotope": "53Cr", "quadrupole_coupling_size_MHz": 2.52, "highest_NQR_line_MHz": 1.28}}}, "ground_state": {"method": "r²SCAN", "program": "dft", "energy_above_hull_meV_per_atom": 101, "magnetic_order": "ferrimagnetic"}, "notes_on_the_results": {"notes": ["In 10²¹ V/m², Vzz comes out as +0.2 (asymmetry 0.00) at V1. That isn't given as a value, since it changes much with the k-points.", "At Nb, a coarser mesh of k-points changes the gradient by 9%.", "By Löwdin's projections, Nb's d orbitals hold 4.51 electrons, and dxy + dx²−y² − (dxz + dyz)/2 − dz² is −0.01, with z along the axis of Vzz. These counts move charge from anions to cations, so they compare only between sites with like neighbours, and to about 0.03 electron. A positive imbalance makes Vzz more positive, but uneven p orbitals, which aren't counted, often outweigh it.", "At V2, V3 and Cr, a coarser mesh of k-points may change the gradient by up to a quarter, or by 0.04 × 10²¹ V/m² where it is small."]}, "run_times": {"this_property": ["r²SCAN single point with electric field gradients, 2 runs (8 atoms, spin-polarised): 39 s (1,694 k-points) and 40 s (3,528 k-points) on 16 vCPUs.", "r²SCAN single point (8 atoms, 810 k-points, spin-polarised): 1.7 min on 4 vCPUs (Intel Xeon).", "Together these used 28 vCPU-minutes."]}}